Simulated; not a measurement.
{"formula": "Rb2SnTe2", "space_group": "Cmc2_1", "property": "Bader charges", "method": {"name": "r²SCAN+rVV10, with Bader's analysis of the density", "program": "our DFT code", "known_error": "In our tests on over 100 crystals, our DFT code's and VASP's mean charges of an element differed by 0.01 e in the median, and by about 0.3 e at most, in perchlorates, where our DFT code's match a calculation with all the electrons."}, "notes": ["Sites are numbered by element in the order of the structure's list, and are given only where an element's atoms differ by 0.05 e or more.", "A Bader charge is not an oxidation state: in a salt it's usually smaller, and in an alloy it also counts how the atoms share the space.", "Our own script averages the atoms' charges, and gives any maximum of the density on a bond between two like atoms of a non-metal or metalloid to those atoms.", "The values leave out spin–orbit coupling.", "The remaining notes are on the crystal's structure and ground state.", "The gap in r²SCAN+rVV10 is typically 20 to 30% too narrow, by our tests.", "With spin–orbit coupling a gap in r²SCAN+rVV10 is usually too narrow, so it needn't be nearer the real one than the gap without."], "values": {"mean_charges_e": {"Rb": 0.78, "Sn": 0.44, "Te": -1.0}, "charges_of_unlike_sites_e": {"Te1": -0.92, "Te2": -1.07}, "mean_basin_volumes_Å3": {"Rb": 30.3, "Sn": 35.4, "Te": 55.4}}, "structure": {"cell": {"a": 4.583, "b": 23.863, "c": 7.58}, "sites": [["Rb", "4a", 0, 0.0281, 0], ["Rb", "4a", 0, 0.1965, 0.2495], ["Sn", "4a", 0, 0.3957, 0.1872], ["Te", "4a", 0, 0.1817, 0.7396], ["Te", "4a", 0, 0.4178, 0.8236]], "relaxed_in": "r²SCAN+rVV10", "starting_structure": "a calculated one from the Alexandria database"}, "ground_state": {"method": "r²SCAN+rVV10", "program": "our DFT code", "energy_above_hull_meV_per_atom": 61, "magnetic_order": "none"}, "run_times": {"this_property": ["Our DFT code, r²SCAN+rVV10 single point with Bader charges (10 atoms, 135 k-points): 71 s on 4 vCPUs (Intel Xeon)."]}}